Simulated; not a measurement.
{"series": "H on the dangling bonds in a stack of SiO₂ on the polar faces of 4H-SiC (model 2)", "what_changes": "the site", "about": "These values are gathered from the members' own records, and the series may have further members that aren't given here. A pair of members is compared in the methods that have both. The methods disagree on it if two put it in opposite orders, each by more than any stated margin, and it's otherwise too close to tell if one is within that margin. Signs are counted likewise. A percentage is null where the mean size is within the margin. Agreement between methods doesn't show that they're right.", "quantities": [{"quantity": "the binding energy against the free atoms or radicals, in eV, with the Fermi level at mid-gap in 4H-SiC", "methods_and_checks": ["Plane-wave PAW DFT, with waves that fade out about a cutoff of 510 eV and end at 561, the one k-point (¼, ¼, ¼) and 0.01 eV of Gaussian smearing. The meta-GGA r²SCAN and the screened hybrid HSE06 each relaxed all the atoms, at a fixed lattice. The learned potential PET-MAD proposed the forms. Each defect is in its lowest held charge, and a group such as OH is whole unless a note says otherwise. A layer's band edges are calculated apart, in the same functional on a k-mesh, and lined up by the potential at its inner atoms. They are the bulk material's, and lack a thin layer's confinement, though a monolayer's are those of the lone sheet. A crystal's have r²SCAN's shift from spin–orbit coupling, which nothing else has, and a glass's lie in the tails of its bands. Against 10 measured activation energies of H₂'s reaction with dangling bonds and of the H's loss, with zero-point terms, HSE06 was 0.35 eV off on average (16% of their size). That missed our marks, but beat predicting no change between like cases. The others' mean misses were: HISS 0.36 eV (17%), r²SCAN 0.39 eV (18%). At the Si and Ge of a channel, its barriers counted from H₂ in the gas were on average 0.33 eV too low (21%), and its energies to free an H atom 0.48 eV too high (18%). Some of the measured barriers count from H₂ dissolved in the oxide, which could move that first error by 0.1 eV (6%) either way. Those are all in Si, SiGe, SiC or SiO₂, and no other material's, passivant's or step's energy was checked. r²SCAN's anharmonic X–H stretches were on average 2.6% from 12 measured ones, some of them on free surfaces. That failed our check, as it did no better between like cases than predicting no change. Against 10 measured levels of dangling bonds at Si and SiC under SiO₂, HSE06 was 0.58 eV off on average (28% of the gap). That failed our check, as it did no better between like cases than predicting no change. On Si its +1/0 levels were on average 0.31 eV too low (28%), and its 0/−1 levels 0.13 eV too high (12%). On SiC those of a C adatom over a second-layer C, which may not be the measured centre, were 2.01 eV too high (62%). On the hollow site, which was tried afterwards, its +1/0 level was 0.43 eV too low (13%), and its 0/−1 level 0.92 eV too high (28%). Against 46 measured levels of main-group defects in bulk crystals, placed in the middle of such stacks' channels, HSE06 gave a value for 43, and was 0.13 eV off on average (7% of the gap). That missed our marks, but beat predicting no change between like cases. Against 24 measured levels of transition metals placed likewise, HSE06 was 0.18 eV off on average (13% of the gap). That passed our check. Against 9 measured levels in insulators, which are less surely assigned, HSE06 gave a value for 7, and was 0.54 eV off on average (8% of the insulator's calculated gap), mostly too low. That missed our marks, but beat predicting no change between like cases. Against 36 measured valence offsets at insulators, HSE06 was 0.73 eV off on average (36% of their size), mostly too low. That missed our marks, but beat predicting no change between like cases. HSE06's isotropic hyperfine couplings were a median of 22% from 9 measured ones. That missed our marks, but beat predicting no change between like cases. For SiO₂ on the polar faces of 4H-SiC (model 2), the HSE06 barrier for holes from 4H-SiC into amorphous SiO₂, at its (0001) face, is 0.59 eV (21%) under the median of 4 laboratories' measurements, which span 1.1 eV. For SiO₂ on the polar faces of 4H-SiC (model 2), the HSE06 barrier for electrons from the valence edge of 4H-SiC into amorphous SiO₂, at its (0001) face, is 0.77 eV (13%) under one laboratory's measurement. On SiO₂ on the polar faces of 4H-SiC (model 2): The disorder of so small a cell leaves a built-in field of about 0.6 V/nm in the film, in HSE06, which shifts its levels with depth."], "members": [{"member": "a dangling bond on C, backed by three Si (a C adatom over a second-layer C), at H182, 0.4 Å into the amorphous SiO₂ from interface 1, the Si face, (0001), of 4H-SiC under SiO₂", "note": "At mid-gap HSE06 has the charge +1 when bare, and 0 with the passivant. With the passivant: In HSE06's charge +2 and +1 every held start rebonded, so that the defect left the site at which it was made, or spread into the glass. A level to a charge that stayed includes that rearrangement, which needn't be undone when the carrier returns.", "HSE06": 3.72, "HISS": 3.67, "r²SCAN": 3.86}, {"member": "a dangling bond on C, backed by three Si, at H184, 0.9 Å into the 4H-SiC from interface 2, the C face, (000-1), of 4H-SiC under SiO₂", "HSE06": 4.52, "HISS": 4.54, "r²SCAN": 4.48}, {"member": "a dangling bond on C, backed by three Si, at H185, 1.0 Å into the 4H-SiC from interface 2, the C face, (000-1), of 4H-SiC under SiO₂", "HSE06": 4.37, "HISS": 4.4, "r²SCAN": 4.23}, {"member": "a dangling bond on C, backed by three Si, at H186, 0.9 Å into the 4H-SiC from interface 2, the C face, (000-1), of 4H-SiC under SiO₂", "HSE06": 4.43, "HISS": 4.45, "r²SCAN": 4.39}, {"member": "a dangling bond on Si, backed by three C, at H183, 0.8 Å into the 4H-SiC from interface 1, the Si face, (0001), of 4H-SiC under SiO₂", "note": "At mid-gap HSE06 has the charge +1 when bare, and 0 with the passivant.", "HSE06": 3.54, "HISS": 3.6, "r²SCAN": 3.77}], "agreement": {"margin": 0.05, "all methods": {"on_each_member's_sign": {"agree": 5, "disagree": 0}, "on_each_pair's_order": {"agree": 9, "disagree": 0, "too_close_to_tell": 1}}, "HISS against HSE06": {"on_each_member's_sign": {"agree": 5, "disagree": 0}, "on_each_pair's_order": {"agree": 9, "disagree": 0, "too_close_to_tell": 1}, "mean_difference": 0.016, "mean_absolute_difference_as_percent_of_the_mean_size": 0.9, "mean_absolute_difference_in_changes_between_members_as_percent_of_their_mean_size": 8.6}, "r²SCAN against HSE06": {"on_each_member's_sign": {"agree": 5, "disagree": 0}, "on_each_pair's_order": {"agree": 10, "disagree": 0}, "mean_difference": 0.03, "mean_absolute_difference_as_percent_of_the_mean_size": 2.9, "mean_absolute_difference_in_changes_between_members_as_percent_of_their_mean_size": 34.5}}}, {"quantity": "the energy that passivation takes up, in eV, with atoms exchanged with their elements and the Fermi level at mid-gap in 4H-SiC", "methods_and_checks": ["Plane-wave PAW DFT, with waves that fade out about a cutoff of 510 eV and end at 561, the one k-point (¼, ¼, ¼) and 0.01 eV of Gaussian smearing. The meta-GGA r²SCAN and the screened hybrid HSE06 each relaxed all the atoms, at a fixed lattice. The learned potential PET-MAD proposed the forms. Each defect is in its lowest held charge, and a group such as OH is whole unless a note says otherwise. A layer's band edges are calculated apart, in the same functional on a k-mesh, and lined up by the potential at its inner atoms. They are the bulk material's, and lack a thin layer's confinement, though a monolayer's are those of the lone sheet. A crystal's have r²SCAN's shift from spin–orbit coupling, which nothing else has, and a glass's lie in the tails of its bands. Against 10 measured activation energies of H₂'s reaction with dangling bonds and of the H's loss, with zero-point terms, HSE06 was 0.35 eV off on average (16% of their size). That missed our marks, but beat predicting no change between like cases. The others' mean misses were: HISS 0.36 eV (17%), r²SCAN 0.39 eV (18%). At the Si and Ge of a channel, its barriers counted from H₂ in the gas were on average 0.33 eV too low (21%), and its energies to free an H atom 0.48 eV too high (18%). Some of the measured barriers count from H₂ dissolved in the oxide, which could move that first error by 0.1 eV (6%) either way. Those are all in Si, SiGe, SiC or SiO₂, and no other material's, passivant's or step's energy was checked. r²SCAN's anharmonic X–H stretches were on average 2.6% from 12 measured ones, some of them on free surfaces. That failed our check, as it did no better between like cases than predicting no change. Against 10 measured levels of dangling bonds at Si and SiC under SiO₂, HSE06 was 0.58 eV off on average (28% of the gap). That failed our check, as it did no better between like cases than predicting no change. On Si its +1/0 levels were on average 0.31 eV too low (28%), and its 0/−1 levels 0.13 eV too high (12%). On SiC those of a C adatom over a second-layer C, which may not be the measured centre, were 2.01 eV too high (62%). On the hollow site, which was tried afterwards, its +1/0 level was 0.43 eV too low (13%), and its 0/−1 level 0.92 eV too high (28%). Against 46 measured levels of main-group defects in bulk crystals, placed in the middle of such stacks' channels, HSE06 gave a value for 43, and was 0.13 eV off on average (7% of the gap). That missed our marks, but beat predicting no change between like cases. Against 24 measured levels of transition metals placed likewise, HSE06 was 0.18 eV off on average (13% of the gap). That passed our check. Against 9 measured levels in insulators, which are less surely assigned, HSE06 gave a value for 7, and was 0.54 eV off on average (8% of the insulator's calculated gap), mostly too low. That missed our marks, but beat predicting no change between like cases. Against 36 measured valence offsets at insulators, HSE06 was 0.73 eV off on average (36% of their size), mostly too low. That missed our marks, but beat predicting no change between like cases. HSE06's isotropic hyperfine couplings were a median of 22% from 9 measured ones. That missed our marks, but beat predicting no change between like cases. For SiO₂ on the polar faces of 4H-SiC (model 2), the HSE06 barrier for holes from 4H-SiC into amorphous SiO₂, at its (0001) face, is 0.59 eV (21%) under the median of 4 laboratories' measurements, which span 1.1 eV. For SiO₂ on the polar faces of 4H-SiC (model 2), the HSE06 barrier for electrons from the valence edge of 4H-SiC into amorphous SiO₂, at its (0001) face, is 0.77 eV (13%) under one laboratory's measurement. On SiO₂ on the polar faces of 4H-SiC (model 2): The disorder of so small a cell leaves a built-in field of about 0.6 V/nm in the film, in HSE06, which shifts its levels with depth."], "members": [{"member": "a dangling bond on C, backed by three Si (a C adatom over a second-layer C), at H182, 0.4 Å into the amorphous SiO₂ from interface 1, the Si face, (0001), of 4H-SiC under SiO₂", "note": "At mid-gap HSE06 has the charge +1 when bare, and 0 with the passivant. With the passivant: In HSE06's charge +2 and +1 every held start rebonded, so that the defect left the site at which it was made, or spread into the glass. A level to a charge that stayed includes that rearrangement, which needn't be undone when the carrier returns.", "HSE06": -1.45, "HISS": -1.4, "r²SCAN": -1.53}, {"member": "a dangling bond on C, backed by three Si, at H184, 0.9 Å into the 4H-SiC from interface 2, the C face, (000-1), of 4H-SiC under SiO₂", "HSE06": -2.26, "HISS": -2.28, "r²SCAN": -2.15}, {"member": "a dangling bond on C, backed by three Si, at H185, 1.0 Å into the 4H-SiC from interface 2, the C face, (000-1), of 4H-SiC under SiO₂", "HSE06": -2.1, "HISS": -2.14, "r²SCAN": -1.89}, {"member": "a dangling bond on C, backed by three Si, at H186, 0.9 Å into the 4H-SiC from interface 2, the C face, (000-1), of 4H-SiC under SiO₂", "HSE06": -2.16, "HISS": -2.19, "r²SCAN": -2.06}, {"member": "a dangling bond on Si, backed by three C, at H183, 0.8 Å into the 4H-SiC from interface 1, the Si face, (0001), of 4H-SiC under SiO₂", "note": "At mid-gap HSE06 has the charge +1 when bare, and 0 with the passivant.", "HSE06": -1.27, "HISS": -1.33, "r²SCAN": -1.44}], "agreement": {"margin": 0.05, "all methods": {"on_each_member's_sign": {"agree": 5, "disagree": 0}, "on_each_pair's_order": {"agree": 9, "disagree": 0, "too_close_to_tell": 1}}, "HISS against HSE06": {"on_each_member's_sign": {"agree": 5, "disagree": 0}, "on_each_pair's_order": {"agree": 9, "disagree": 0, "too_close_to_tell": 1}, "mean_difference": -0.02, "mean_absolute_difference_as_percent_of_the_mean_size": 2.2, "mean_absolute_difference_in_changes_between_members_as_percent_of_their_mean_size": 8.9}, "r²SCAN against HSE06": {"on_each_member's_sign": {"agree": 5, "disagree": 0}, "on_each_pair's_order": {"agree": 10, "disagree": 0}, "mean_difference": 0.034, "mean_absolute_difference_as_percent_of_the_mean_size": 7.3, "mean_absolute_difference_in_changes_between_members_as_percent_of_their_mean_size": 35.3}}}]}